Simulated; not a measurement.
{"formula": "CoP3", "space_group": "Im-3", "property": "phonon-limited electrical resistivity", "method": {"name": "An attempt at harmonic phonons and their coupling to the electrons by linear response in r²SCAN, without spin–orbit coupling, and then at the Boltzmann equation, whose result our own script scales to the converged plasma energy", "program": "dft", "known_error": "In our tests it gave 0.35 to 1.6 times the measured resistivities of 37 compounds, and typically 0.85 times. Those runs had passed the checks that this one failed."}, "notes": ["The DFT code relaxed the crystal again in r²SCAN, where its volume is the same. Linear response gave its harmonic phonons and their coupling to the electrons, on a mesh that stands for a supercell 13 Å wide. The electrons' smearing of 0.4 eV, with which the phonons were calculated, can hide a weak charge-density wave. For the sums over the Fermi surface, the phonons and their coupling were interpolated onto a much denser mesh."], "caution": "Some of these results are doubtful; see the notes after them.", "values": {"resistivity_300K_microohm_cm": null}, "structure": {"cell": {"a": 7.69}, "sites": [["Co", "8c", 0.25, 0.25, 0.25], ["P", "24g", 0, 0.1455, 0.3478]], "relaxed_in": "r²SCAN", "starting_structure": "a measured one from the Crystallography Open Database"}, "ground_state": {"method": "r²SCAN", "program": "dft", "energy_above_hull_meV_per_atom": 0, "magnetic_order": "none"}, "notes_on_the_results": {"notes": ["No value is given. It is a semimetal or a poor metal, with a plasma energy of 0.3 eV in r²SCAN, whose few carriers depend too much on the functional and the mesh.", "Its Fermi surface has features that are too fine for the mesh. The run's numbers follow all the same. They may be far off.", "By the Boltzmann equation, phonons give a perfect crystal 93.4 μΩ cm at 300 K.", "Carriers, in r²SCAN: a plasma energy of 0.25 eV, 0.01 states per eV per atom at the Fermi level, and a root mean square speed of 0.17 × 10⁶ m/s.", "Scattering: λ = 0.01, and λ_tr = 0.01 with each collision counted by how much it turns the current. Half of λ_tr comes from phonons under 40.9 meV. The lifetime, by Drude's formula, is 817 fs.", "In μΩ cm, the resistivity is 1207 λ_tr over the square of the plasma energy in eV, times 0.81 for how fully 300 K excites the phonons, and times 0.54 for the rest: the current favours the states that scatter least, and the bands change within kT of the Fermi level. With only the temperature and the phonons' excitation changed, as in Ziman's formula, it rises by 0.467% per K at 300 K, and falls to 4.22 μΩ cm at 77 K, where that formula errs high. Half of the resistivity at 77 K comes from phonons under 28.5 meV.", "The mean free path, weighted by the current, is 348 nm. A square wire 8 nm wide along an edge of the cubic cell would have 2567 μΩ cm, if its walls scatter every electron diffusely. That isn't converged, so it isn't among the values.", "By Drude's formula, the resistivity is scaled from the plasma energy on the Fermi surface's mesh to the converged one. The mean free path isn't scaled, and its change with the mesh isn't given. With an eighth of the points on the mesh for the Fermi surface, the resistivity comes out 114% higher, and the wire's differs by 36%. That is usually mostly the coarser mesh's own error, and no error bar. The density of states on the mesh for the Fermi surface is 4% above the converged one, so λ is probably about as much too high. The figure that is given for the states at the Fermi level is the converged one, and not the mesh's. The phonons' own mesh wasn't refined.", "The remaining notes are on the crystal's structure and ground state.", "The ground state's bands, in r²SCAN, touch or overlap only slightly, and that functional can close a real gap."]}, "run_times": {"this_property": ["r²SCAN single point, 2 runs (16 atoms): 7 s (8×8×8 k-mesh) and 9 s (4×4×4 k-mesh) on 4 vCPUs.", "r²SCAN relaxation (16 atoms, 6×6×6 k-mesh, 2 steps): 5 s on 16 vCPUs (AMD EPYC).", "r²SCAN DFPT electron–phonon coupling with its ground state, Boltzmann resistivity and Eliashberg equations (16 atoms, 4×4×4 k-mesh, 2×2×2 q-mesh, 12×12×12 fine k- and q-mesh): 56 min on 60 vCPUs (AMD EPYC).", "Together these used 56 vCPU-hours."]}}